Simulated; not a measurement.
{"formula": "La4CSe3", "space_group": "P2/c", "property": "electric field gradients and quadrupole couplings", "method": {"name": "r²SCAN+rVV10", "program": "dft", "known_error": "In our tests on 74 crystals, 83 quadrupole couplings of various elements lay typically 10% from the measured ones, and within 25% four times in five, though small ones can be far off."}, "notes": ["The gradients are for atoms at rest. Vzz is the tensor's principal value of largest size. A coupling is the size of eQVzz/h, for the isotope's tabulated quadrupole moment Q (Stone, IAEA, INDC(NDS)-0833, 2021). A site's number counts its element's sites in the structure's order."], "caution": "Some of these results are doubtful; see the notes after them.", "structure": {"cell": {"a": 7.385, "b": 8.464, "c": 7.196, "beta": 109.37}, "sites": [["La", "4g", 0.2158, 0.108, 0.0025], ["La", "4g", 0.2297, 0.3482, 0.4751], ["C", "2e", 0, 0.1316, 0.25], ["Se", "2e", 0, 0.6232, 0.25], ["Se", "2f", 0.5, 0.377, 0.25], ["Se", "2f", 0.5, 0.8757, 0.25]], "relaxed_in": "r²SCAN+rVV10", "starting_structure": "a calculated one from the Alexandria database"}, "values": {"sites": {"La1": {"Vzz_1e21_V_per_m2": -3.48, "asymmetry": 0.5, "Vzz_axis": "at 34° to its shortest bond (to C)", "isotope": "139La", "quadrupole_coupling_size_MHz": 17.3, "highest_NQR_line_MHz": 3.62}, "La2": {"Vzz_1e21_V_per_m2": -3.99, "asymmetry": 0.3, "Vzz_axis": "at 16° to its shortest bond (to C)", "isotope": "139La", "quadrupole_coupling_size_MHz": 19.9, "highest_NQR_line_MHz": 4.22}, "C": {"Vzz_1e21_V_per_m2": -0.15, "asymmetry": 0.58}, "Se1": {"Vzz_1e21_V_per_m2": 0.59, "asymmetry": 0.95}, "Se2": {"Vzz_1e21_V_per_m2": -5.12, "asymmetry": 0.04}, "Se3": {"Vzz_1e21_V_per_m2": 4.71, "asymmetry": 0.08}}}, "ground_state": {"method": "r²SCAN+rVV10", "program": "dft", "energy_above_hull_meV_per_atom": 5, "magnetic_order": "none"}, "notes_on_the_results": {"notes": ["At C, Se1, Se2 and Se3, a coarser mesh of k-points may change the gradient by up to a quarter, or by 0.04 × 10²¹ V/m² where it is small.", "Where the asymmetry is near 1, Vzz's sign and axis say little."]}, "run_times": {"this_property": ["r²SCAN+rVV10 single point with electric field gradients, 2 runs (16 atoms): 23 s (210 k-points) and 41 s (480 k-points) on 16 vCPUs (AMD EPYC)."]}}